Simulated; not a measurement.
{"formula": "Ca2Pt4Zn3Al", "space_group": "P-4m2", "property": "optical response and colour of a metal", "method": {"name": "r²SCAN", "program": "dft", "known_error": "In our tests on 21 metals, its reflectance near 633 nm missed the measured one by 4 percentage points in the median, but by 19 to 28 in copper, TiN and AuAl₂, and in an earlier test by 38 in VN."}, "notes": ["The spectrum is that of independent particles, without local fields or spin–orbit coupling. The free electrons' damping isn't calculated, but taken as 0.1 eV. The transitions between bands are smeared by 0.1 eV, and their lifetimes, which would smooth peaks and dips, are left out.", "A reflectance is a flat surface's at normal incidence, and the colour is that of its mirror reflection in daylight. They and ε are means over polarisations. The film is free-standing and has that mean ε, and the sunlight is AM1.5G. The sphere is far smaller than the wavelength, and a value for a range is a mean over photon energy.", "The lowest plasmon is taken as the first energy at which ε₁ rises through zero with an ε₂ under 2, or under 5 if that zero is sharp."], "values": {"unscreened_plasma_energy_of_free_electrons_eV": 4.55, "least_unscreened_plasma_energy_over_polarisations_eV": 4.07, "polarisation_of_plasmon_and_onset": "across c", "lowest_plasmon_eV": null, "interband_onset_eV": null, "reflectance_percent": {"450 nm": 57, "550 nm": 66, "633 nm": 68, "650 nm": 67}, "permittivity_at_633_nm": {"ε1": -12, "ε2": 19}, "interband_ε2": {"0.5 eV": 58, "0.75 eV": 48, "1 eV": 43, "1.25 eV": 32, "1.5 eV": 29, "2 eV": 18, "3 eV": 8.3, "5 eV": 4.6}, "plasmonic_quality_−ε1/ε2_at_633_nm": 0.62, "colour_CIELAB": {"L*": 85, "a*": -1, "b*": 8, "C*": 8}, "sunlight_absorbed_by_an_opaque_piece_percent": 34, "daylight_through_a_10_nm_film_percent": 28, "width_of_hyperbolic_range_eV": 0.0, "absorption_of_a_small_sphere_in_water_um2_per_um3": {"400 to 700 nm": 23, "700 to 1350 nm": 4.4}, "mean_interband_ε2_from_800_to_2500_nm": 41}, "structure": {"cell": {"a": 4.158, "c": 10.65}, "sites": [["Ca", "2g", 0, 0.5, 0.2377], ["Pt", "1a", 0, 0, 0], ["Pt", "1b", 0.5, 0.5, 0], ["Pt", "2g", 0, 0.5, 0.633], ["Zn", "1c", 0.5, 0.5, 0.5], ["Zn", "2g", 0, 0.5, 0.8659], ["Al", "1d", 0, 0, 0.5]], "relaxed_in": "r²SCAN", "starting_structure": "a calculated one from the Alexandria database"}, "ground_state": {"method": "r²SCAN", "program": "dft", "energy_above_hull_meV_per_atom": 45, "magnetic_order": "none"}, "notes_on_the_results": {"notes": ["The free electrons' plasma energy is 4.55 eV (4.8 across c and 4.1 along c). The plasmon is given for light polarised across c, where the crystal conducts best. That polarisation's ε₁ first rises through zero at 5.54 eV, but with an ε₂ of 3.8 that is too damped to count as a plasmon. With such a loss a zero counts only if its width is under a fifth of its energy, and this one's width is 3.49 eV. That polarisation has no plasmon up to 24 eV.", "For light polarised across c, the ε₂ of the transitions between bands is already over 1 at 0.3 eV, the lowest energy that is looked at, so no onset is given.", "At 633 nm, by axis, ε is −8.5 + 21i across c and −18 + 13i along c. Depending on the polarisation, it reflects 63% across c and 77% along c, a contrast of 14 points.", "The absorption of a small sphere of it in water has no strong, clear peak between 0.5 and 5 eV, but rises to 94 μm² per μm³ by 5 eV. The sphere's plasmon needs ε₁ near −3.5 and a small ε₂.", "From 3.73 eV to 4.55 eV, ε₁ is negative for one polarisation and positive for another, and that is the widest of several such stretches. But to count as hyperbolic it has to be larger in size than ε₂ in both, and no such range is 0.05 eV wide. Within that stretch it comes nearest at 4.28 eV, where ε is −2.7 + 5.2i across c and 1.1 + 7.0i along c."]}, "run_times": {"this_property": ["r²SCAN single point with independent-particle optics (10 atoms, 324 k-points, 162-point k-mesh for the optics, 153 bands, k·p interpolation between the k-points): 2.2 min on 4 vCPUs (AMD EPYC)."]}}